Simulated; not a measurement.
{"formula": "La6CoGa2", "space_group": "P-62m", "property": "Bader charges", "method": {"name": "r²SCAN, with Bader's analysis of the density", "program": "our DFT code", "known_error": "In our tests on over 100 crystals, our DFT code's and VASP's mean charges of an element differed by 0.01 e in the median, and by about 0.3 e at most, in perchlorates, where our DFT code's match a calculation with all the electrons."}, "notes": ["Sites are numbered by element in the order of the structure's list, and are given only where an element's atoms differ by 0.05 e or more.", "A Bader charge is not an oxidation state: in a salt it's usually smaller, and in an alloy it also counts how the atoms share the space.", "Our own script averages the atoms' charges, and gives any maximum of the density on a bond between two like atoms of a non-metal or metalloid to those atoms.", "Electrons between the atoms, as in an electride, count as an atom's unless the density has a maximum there.", "The remaining notes are on the crystal's structure and ground state.", "r²SCAN puts the magnetic metals Cr, Fe and Co too low in energy beside many of their compounds, so one that has been made can seem unstable, most of all where that element is among its competing phases."], "values": {"mean_charges_e": {"La": 0.78, "Co": -1.57, "Ga": -1.54}, "charges_of_unlike_sites_e": {"La1": 0.91, "La2": 0.64}, "mean_basin_volumes_Å3": {"La": 28.0, "Co": 22.9, "Ga": 32.7}}, "structure": {"cell": {"a": 8.661, "c": 3.944}, "sites": [["La", "3f", 0.4129, 0, 0], ["La", "3g", 0.7695, 0, 0.5], ["Co", "1a", 0, 0, 0], ["Ga", "2d", "1/3", "2/3", 0.5]], "relaxed_in": "r²SCAN", "starting_structure": "a calculated one from the Alexandria database"}, "ground_state": {"method": "r²SCAN", "program": "our DFT code", "energy_above_hull_meV_per_atom": 67, "magnetic_order": "none"}, "run_times": {"this_property": ["Our DFT code, r²SCAN single point with Bader charges (9 atoms, 648 k-points): 78 s on 4 vCPUs (AMD EPYC)."]}}